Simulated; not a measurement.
{"fragment": "Ru(chd)", "formula": "RuC6H8", "covered_by": "O*, 18 in the cell, or 13.3 a nm²", "abbreviations": {"chd": "1,3-cyclohexadiene, C6H8"}, "face": "Ru(10-15)", "about": "Part of a network of reactions for the thermal atomic layer deposition of Ru on itself. The slab was cut from the crystal at rev-vdW-DF2's lattice (a = 2.711, c = 4.276 Å), and is 7.2 Å thick, with its lowest 50% of atoms held. It has narrow (0001) terraces, between steps of both close-packed sorts. In rev-vdW-DF2's tests of this slab with Cl, CO and an adatom, a finer k-mesh than the energies' moved an energy of adsorption by up to 0.01 eV (0.6%), a wider cell (where the site was the same) by 0.01 eV (0.6%), and more held layers by 0.13 eV (7.0%), where the percentages are of those energies' mean size.", "method": "Plane-wave PAW DFT in our DFT code. rev-vdW-DF2 made the structures and vibrations, from starts that learned potentials proposed, and r²SCAN+rVV10, optB88-vdW and RPBE are single points on those structures. optB88-vdW is close kin to rev-vdW-DF2, so their agreement shows little. RPBE has no dispersion, so it binds large fragments too weakly, to the slab and to each other. A star marks what is adsorbed. Energies are electronic, with no zero-point energy unless they say so. PET-MAD ran with D3 dispersion. The slab is Ru80, with its lowest 40 atoms held, in a cell of 1.35 nm² by 25 Å, with a dipole correction. Its k-mesh is 2×2 shifted for structures and 3×3 for energies, which are extrapolated from a Gaussian smearing of 0.2 eV. Each energy had a search for lower electronic states. rev-vdW-DF2's also tested for a magnet, and the other methods have spin only where it found one. In a bond or a structure the slab's atoms are marked (s) and the layer's (l), and z is from the slab's highest atom under the layer alone. Atoms count as bonded within 1.22 times the sum of their covalent radii plus 0.1 Å, and hollows of different stacking aren't told apart. Wavenumbers are with the slab held still, so by the reduced mass the stretch of a bond to one of its atoms is too low, by up to about half where that atom is much the lighter. The layer is held still too, so the stretch of a heavy atom's bond to one of its light atoms can be several times too low. The layer's copies are spectators, and whatever the equation names is added to them. Every structure has that same count, which stay whole on the slab but are arranged anew, and its energy is taken against the layer alone, as its own search arranged it, which needn't be the lowest way. What is added can squeeze the spectators into the rest of a small cell, which can cost more than on a wide face at this coverage. Only a metal atom that is added, bare or in a complex, may bond to spectators, and not if one of its ligands is their like. Any other bond to one counts as another species, and so as another step. Whether such a layer would form, or last at a process's temperature, isn't tested here.", "the_layer_alone_in_rev-vdW-DF2": {"copies_by_their_bonds": {"O to 3 Ru": 13, "O to 2 Ru": 5}}, "known_errors": ["Against 9 binding energies of H, O and small molecules on Ru, Rh and Ir, derived from measurements, the mean absolute error was 0.33 eV (29% of the mean size) in rev-vdW-DF2, 0.49 (43%) in r²SCAN+rVV10, 0.33 (29%) in optB88-vdW and 0.29 (25%) in RPBE. In rev-vdW-DF2, all of them were too strong. RPBE's error is mostly that of NH₃ and two alkanes, which it binds too weakly or not at all. In rev-vdW-DF2, 7 differences between them of over 0.2 eV (0.61 on average) were 25% off, and 100% had the right sign. So rev-vdW-DF2 missed our pass mark (0.2 eV and 25%, with differences under 50% off and 85% right in sign). Trends between faces are barely tested. No measured case had a halogen, a precursor or a large ligand, or was on Mo or a compound.", "In all 26 whole reactions that were checked against tabulated enthalpies (of metal halides, carbonyls and RuO₄), all four methods put the way from the gaseous precursor to the film too far uphill, by a mean 1.6 to 1.9 eV a molecule (47% to 57% of the mean size). Their spread doesn't show this error, and how it's shared among the steps is unknown.", "That check is of clean faces. Among spectators only two values were checked, water's binding among O on Ru and CO's barrier to burning among O on Rh (with 0.44 of a layer, against the measured 0.5), and the mean absolute error was 0.18 eV (20% of the mean size) in rev-vdW-DF2, 0.33 (37%) in r²SCAN+rVV10, 0.18 (21%) in optB88-vdW and 0.27 (30%) in RPBE. These are too few for a pass.", "A lower arrangement may exist. A fragment that is no step's reactant has seldom had such a start.", "Of 161 random states and tops on covered faces, a search twice as long from another seed found one lower by over 0.1 eV for 29 (18%), by 1.12 eV at most, and only a higher one for 25. It found one for 1 of the 2 that had none.", "In 14 random cases with no spin in the narrower cells, VASP's r²SCAN+rVV10 gave the saddles' heights over their two ends within 0.008 eV of this program's on average (1.0% of their mean size), and 0.04 eV at worst."], "search": "The learned potential PET-MAD relaxed 64 starts, and then 32 changes to the lowest. One more had DFT's state on the clean face, held while the spectators settled. Some were set aside, as two spectators came within bonding distance (1 start). Another learned potential relaxed the lowest again. DFT relaxed 5 of the proposed structures.", "reaction": "Ru(solid) + 6 CH4(g) → Ru(chd)* + 8 H2(g)", "its_energy_eV": {"covered": {"rev-vdW-DF2": 5.47, "r²SCAN+rVV10": 5.96, "optB88-vdW": 5.22, "RPBE": 7.49, "range": "2.27 eV, 38% of their mean size (0.74 eV without RPBE)", "signs": "agree"}, "clean": {"rev-vdW-DF2": 3.9, "r²SCAN+rVV10": 4.31, "optB88-vdW": 3.97, "RPBE": 6.06}}, "rise_from_the_clean_face_eV": {"rev-vdW-DF2": 1.57, "r²SCAN+rVV10": 1.65, "optB88-vdW": 1.25, "RPBE": 1.43, "range": "0.40 eV, 27% of their mean size (0.40 eV without RPBE)", "signs": "agree"}, "in_rev-vdW-DF2": {"bonded": "Ru to 2 Ru; Ru to a spectator's O (×3)", "bonded_on_the_clean_face": "Ru to 5 Ru; C to 1 Ru; C to 2 Ru", "bonds_to_the_slab_Å": {"Ru1–Ru(s)": [2.71, 3.06]}, "own_bonds_Å": {"Ru1–C2": 2.13, "Ru1–C4": 2.13, "C2–C4": 1.44, "Ru1–C6": 2.21, "C4–C6": 1.42, "C6–C8": 1.51, "C8–C11": 1.54, "Ru1–C14": 2.26, "C2–C14": 1.42, "C11–C14": 1.51}, "bader_charge_e": 1.24, "bader_charges_e": {"Ru1": 0.99, "C2": -0.08, "C4": -0.08, "C6": -0.09, "C8": 0.06, "C11": 0.05, "C14": -0.08}, "work_function_eV": {"the_layer_alone": 6.83, "with_it": 5.52}, "wavenumbers_cm-1": "66 72 102 125 146 179 197 278 292 345 464 526 546 592 761 810 832 857 880 922 935 983 988 1000 1058 1114 1132 1157 1211 1257 1303 1328 1393 1410 1415 1442 1462 2905 2928 2973 3022 3066 3068 3085 3096", "to_the_nearest_spectators_Å": ["Ru1–O(l) 2.00", "Ru1–O(l) 2.13", "Ru1–O(l) 2.14"], "structure_Å": "Ru1 0.00 0.00 1.39; C2 -0.07 -0.74 3.38; H3 0.42 -1.70 3.54; C4 0.70 0.47 3.34; H5 1.79 0.45 3.47; C6 0.02 1.63 2.88; H7 0.63 2.51 2.63; C8 -1.42 1.90 3.24; H9 -1.88 2.53 2.47; H10 -1.42 2.51 4.17; C11 -2.22 0.60 3.42; H12 -3.16 0.64 2.85; H13 -2.52 0.46 4.48; C14 -1.43 -0.62 3.02; H15 -1.99 -1.53 2.81; Ru(s) -1.64 -0.13 -1.19; Ru(s) 2.17 0.28 -0.21; O(l) 1.75 -0.96 1.26; O(l) -0.38 -1.37 -0.20; O(l) -1.67 1.00 0.50"}, "notes": ["Ru(chd)* is bound differently on the clean face (Ru to 5 Ru; C to 1 Ru; C to 2 Ru), so the two faces' values are of unlike states."], "run_times": ["a search for a fragment's layers with the learned potential PET-MAD (112 atoms): 3,385 s on 16 vCPUs (AMD EPYC).", "anneals by molecular dynamics, and relaxations with a learned potential, and not DFT (98 atoms): 121 s on one shared H100.", "relaxations with a learned potential, and not DFT, 2 runs (98 to 113 atoms): 1 to 2 s each on one shared H100.", "rev-vdW-DF2 relaxation of a slab in our DFT code, 10 runs (98 to 113 atoms): 94 to 986 s each on 16 vCPUs (AMD EPYC, Intel Xeon).", "rev-vdW-DF2 single point on a slab in our DFT code, with a search for lower electronic states, 4 runs (98 to 113 atoms): 41 to 1,660 s each on 16 vCPUs (AMD EPYC, Intel Xeon).", "a search for a fragment's poses with the learned potential PET-MAD (95 atoms): 909 s on 16 vCPUs (AMD EPYC).", "a search for a fragment's poses among spectators with the learned potential PET-MAD (113 atoms): 568 s on 16 vCPUs (Intel Xeon).", "a search for spectators' places around a held fragment with the learned potential PET-MAD (113 atoms): 155 s on 16 vCPUs (AMD EPYC).", "r²SCAN+rVV10 single point on a slab in our DFT code, with a search for lower electronic states, 2 runs (98 to 113 atoms): 475 to 934 s each on 16 vCPUs (Intel Xeon).", "optB88-vdW single point on a slab in our DFT code, with a search for lower electronic states, 2 runs (98 to 113 atoms): 88 to 222 s each on 16 vCPUs (AMD EPYC, Intel Xeon).", "RPBE single point on a slab in our DFT code, with a search for lower electronic states, 2 runs (98 to 113 atoms): 115 to 127 s each on 16 vCPUs (Intel Xeon).", "rev-vdW-DF2 force constants of an adsorbate by finite differences in our DFT code, 3 runs (113 atoms): 765 to 1,580 s each on 16 vCPUs (AMD EPYC, Intel Xeon)."]}